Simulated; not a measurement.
{"formula": "Ba2AgTeO6", "space_group": "Fm-3m", "property": "Bader charges", "method": {"name": "r²SCAN, with Bader's analysis of the density", "program": "our DFT code", "known_error": "In our tests on over 100 crystals, our DFT code's and VASP's mean charges of an element differed by 0.01 e in the median, and by about 0.3 e at most, in perchlorates, where our DFT code's match a calculation with all the electrons."}, "notes": ["A Bader charge is not an oxidation state: in a salt it's usually smaller, and in an alloy it also counts how the atoms share the space.", "Our own script averages the atoms' charges, and gives any maximum of the density on a bond between two like atoms of a non-metal or metalloid to those atoms.", "Electrons between the atoms, as in an electride, count as an atom's unless the density has a maximum there.", "The values leave out spin–orbit coupling.", "The remaining notes are on the crystal's structure and ground state.", "Without a U, r²SCAN can turn an insulating oxide or halide with moments into a metal.", "r²SCAN can give a metal moments that are too large, or that the real one lacks, and can choose the wrong order."], "caution": "The crystal's structure or ground state is in some doubt; see the notes after the results.", "structure": {"cell": {"a": 8.353}, "sites": [["Ag", "4a", 0, 0, 0], ["Ba", "8c", 0.25, 0.25, 0.25], ["Te", "4b", 0.5, 0.5, 0.5], ["O", "24e", 0.2681, 0, 0]], "relaxed_in": "r²SCAN", "starting_structure": "a calculated one from the Alexandria database"}, "values": {"mean_charges_e": {"Ag": 1.07, "Ba": 1.62, "Te": 3.31, "O": -1.27}, "mean_basin_volumes_Å3": {"Ag": 13.7, "Ba": 22.5, "Te": 8.5, "O": 13.1}}, "ground_state": {"method": "r²SCAN", "program": "our DFT code", "energy_above_hull_meV_per_atom": 7, "magnetic_order": "ferromagnetic", "kind_of_order_is_decided_in_this_method": false}, "notes_on_the_results": {"notes": ["The remaining notes are on the crystal's structure and ground state.", "The crystal lies 7 meV per atom above another structure of this formula, one from our own calculations in space group I4/m.", "The magnetic order is undecided, since the lowest states are too close to rank with confidence."]}, "run_times": {"this_property": ["Our DFT code, r²SCAN single point with Bader charges (10 atoms, 9×9×9 k-mesh, spin-polarised): 45 s on 4 vCPUs (Intel Xeon)."]}}